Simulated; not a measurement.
{"formula": "Sr2FePdO6", "space_group": "R-3", "property": "magnetic ground state among collinear orders", "method": {"name": "r²SCAN+U (U = 2.5 eV on Fe)", "program": "dft", "known_error": "On oxides and halides with a U in our tests, it told rightly whether a magnet has a net moment or is an antiferromagnet in 158 of 184, missed measured ordered moments by 0.3 μB on average, and gave an order to 10 of 11 that really have none. Its competing phases and elements may have used one too. Put on one zero, their energies agreed within 0.13 meV per atom in nine of ten, but about one magnetic run in fifty ended in another state."}, "notes": ["The moments are spins alone, and a site's is that within a sphere whose radius is about 0.4 of its atom's shortest bond."], "caution": "Some of these results are doubtful; see the notes after them.", "values": {"magnetic_order": "ferrimagnetic", "kind_of_order_is_decided_in_this_method": true, "net_moment_μB_per_formula_unit": 1.0, "magnetisation_T": 0.097, "site_moments_μB": {"Fe": [3.8, -3.74], "Pd": 0.25, "O": [0.16, 0.06]}, "spin_polarisation_at_fermi_level_percent": -83, "whole_band_gap_of_the_insulating_spin_eV": 1.25, "list_of_orders": [{"order": "the ground state's order (spins opposed in half of the Fe–Pd pairs at 3.92 Å, all of the Fe–Fe pairs at 5.52 Å and none at 5.56 Å)", "energy_meV_per_magnetic_atom": -27}, {"order": "spins opposed in 1/3 of the Fe–Fe pairs at 5.52 Å and 2/3 at 5.56 Å (no moment on Pd)", "energy_meV_per_magnetic_atom": -21}, {"order": "parallel spins (0.4 μB on Pd)", "energy_meV_per_magnetic_atom": 0}]}, "structure": {"cell": {"a": 5.573, "c": 13.441}, "sites": [["Sr", "6c", 0, 0, 0.2501], ["Fe", "3a", 0, 0, 0], ["Pd", "3b", 0, 0, 0.5], ["O", "18f", 0.0013, 0.4569, 0.7493]], "relaxed_in": "r²SCAN+U (U = 2.5 eV on Fe)", "starting_structure": "a calculated one from the Alexandria database"}, "ground_state": {"method": "r²SCAN+U", "program": "dft", "energy_above_hull_meV_per_atom": 37}, "notes_on_the_results": {"notes": ["By their coarse meshes of k-points, the list's energies can be several meV off.", "The polarisation is averaged over about 0.1 eV, and is negative since it favours the minority spin.", "Spins are opposed in half of the Fe–Pd pairs at 3.92 Å and in all of the Fe–Fe pairs at 5.52 Å. The pairs that O bridges at over 140° are Fe–O–Pd at 3.92 Å (166°), half opposed.", "This is the lowest state found from 11 collinear starts. The list's distances and energies, per Fe or Pd atom, are from rougher runs with fewer k-points, on the structure relaxed from parallel spins. With the two compared states relaxed and with the full k-points, this state lies 34 meV per Fe or Pd atom below parallel spins. The list leaves out further states, from +1.4 up.", "In its magnetic order, a distortion shifts atoms by up to 0.02 Å, which is averaged out in the structure that is given.", "The electrons with a U may settle in several states, and this is the lowest that a search found in this cell.", "It is a half-metal, with its gap in the majority spin. The polarisation's average reaches an edge of that gap, so the polarisation isn't a half-metal's 100% in the other spin, and the crystal may only be near one.", "The crystal comes out as a metal with its U, which suits insulators: a U favours moments, and an order of charges or orbitals that would open a gap can be missed."]}}